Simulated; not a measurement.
{"material": "amorphous ZrO₂", "defect": "Lu in place of Zr", "method": "These results are calculated by density functional theory, in the hybrid HSE06 unless a key names another functional. The film is modelled by 6 periodic cells, with no surface, which were chosen from 12 for a low energy and a wide gap. First the learned potential PET-MAD-S 1.6 quenched them from the melt at about 70 K/ps, with springs to keep hot anions from pairing. r²SCAN then aged each by keeping whichever of over 100 local disturbances lowered it, and r²SCAN+rVV10 relaxed it to zero stress. Plain r²SCAN then relaxed its atoms once more. Each site is a random Zr atom of a cell. The film only relaxes about the defect, and isn't melted or annealed with it, so an impurity that was there during growth may be bonded otherwise. Our plane-wave PAW DFT code relaxed each charge at fixed volume and spin, first in r²SCAN (500 eV) from distorted starts and from the neighbouring charges' structures, and then in HSE06 (450 eV) from the best of those, at Γ. Spin–orbit coupling and zero-point motion are left out. Charged cells have Kumagai and Oba's correction, and vertical levels that of Gake et al., both in our own code, with the film's dielectric constants from perturbation theory in r²SCAN, at Γ in one to three of its cells.", "known_error": "In our tests, mostly on vacancies, H and main-group guests in oxides and nitrides, a site's thermodynamic level in HSE06 moved by 0.05 eV in VASP at the same structures (root mean square), by 0.2 in a cell four times as large, and by 0.2 with 60% more starts, which moved a mean of six sites by 0.1. Most hardly moved, and a few by 1 eV or more. Those starts moved HSE06's vertical levels by 0.4 eV, and formation energies in both HSE06 and r²SCAN by 0.2, apart from two sites in Si₃N₄. Where we compared them, HSE06's gaps of such cells lay from about 1.5 eV under measured ones (SiO₂ and AlN) to about 1 over (Nb₂O₅), so whether a level near an edge is in a real film's gap isn't settled.", "check_against_measurements": "In HSE06, eleven vertical levels in amorphous oxides were 0.9 eV from measured absorption, photoemission and detrapping energies (root mean square), which misses our bar of 0.6, though an absorption also has the attraction that these leave out. The error in a change was 1.2 eV, against 2.1 for predicting none. HSE06's thermodynamic levels in two silicate glasses failed against redox potentials in melts: under 80% of pairs were in order, and changes were worse than predicting none. A melt compensates each charge and these cells don't, and the errors follow the defect's charge, by about 1 eV for each unit.", "definitions": "A level is the Fermi level at which two relaxed charges are equal in energy, whatever barrier lies between them. A vertical level keeps the atoms of its first charge, and has no attraction between electron and hole. Each method's edges are its own highest filled and lowest empty levels of the same cell with nothing added. They can be tail states, and they and the film's own traps can lie on the miscoordinated atoms that a fast quench leaves. U is the level at which a charge gains an electron less that at which it loses one. It is given only at sites where every carrier is on or beside the defect, and the spin on the Lu changes in both steps with no bond between anions made or broken, so its mean needn't be the difference of the mean levels. A carrier counts as spread if under about half of it lies in a sphere of 15 atoms' volume. So small a cell can't hold a shallow, hydrogen-like state. A state with no unpaired electron is spin-restricted. Each method has its own state of each charge, which is the lowest that it found, except that one with a spread carrier has to be 0.7 eV lower to count, and one with a carrier trapped elsewhere 0.5 eV. Charges that weren't tried can be lower, as the film itself can trap further carriers. A bond is any contact within 0.45 Å of the covalent radii's sum that no third atom bridges at over 80°. Formation energies have the Fermi level at the method's own valence edge, and exchange atoms with hcp Lu and ω-Zr. They leave out what the glass itself gained, where undoing the defect shows a gain. If the Lu held all the change, its formal valence would be the charge plus 4.", "charges_tried": ["0", "−1"], "sites": 6, "levels": [{"charges": "0/−1", "above_valence_edge_in_hse06_ev": {"mean": 0.98, "standard_deviation": 0.28, "sites": 6}, "below_conduction_edge_in_hse06_ev": {"mean": 4.23, "standard_deviation": 0.28, "sites": 6}, "above_valence_edge_by_site_in_hse06_ev": [1.22, 0.81, 1.25, 0.73, 1.2, 0.64], "above_valence_edge_in_r2scan_ev": {"mean": 0.41, "standard_deviation": 0.2, "sites": 6}, "notes_on_hse06": ["At all 6 sites the spin changes on the atoms beside the Lu, and hardly on the Lu itself."]}], "vertical_levels": [{"from_charge": "0", "to_charge": "−1", "above_valence_edge_in_hse06_ev": {"mean": 2.6, "standard_deviation": 0.31, "sites": 6}, "below_conduction_edge_in_hse06_ev": {"mean": 2.61, "standard_deviation": 0.33, "sites": 6}, "above_valence_edge_by_site_in_hse06_ev": [2.69, 2.41, 3.0, 2.41, 2.87, 2.2]}, {"from_charge": "−1", "to_charge": "0", "above_valence_edge_in_hse06_ev": {"mean": 0.02, "standard_deviation": 0.03, "sites": 2}, "below_conduction_edge_in_hse06_ev": {"mean": 5.25, "standard_deviation": 0.04, "sites": 2}, "above_valence_edge_by_site_in_hse06_ev": [0.0, null, null, null, 0.04, null], "notes_on_hse06": ["At 4 of the 6 sites there is no value, as a carrier lay away from the defect, the orbital nearest the gap wasn't the defect's, the changed state wasn't found on it, or a calculation failed. The mean leaves such sites out."]}], "states_in_hse06": [{"charge": "0", "sites_by_where_its_carriers_lie": {"on or beside the defect": 6}, "sites_where_it_is_the_lowest_of_the_charges_tried_somewhere_in_the_gap": 6, "sites_by_unpaired_electrons": {"1": 6}, "sites_by_element_with_most_spin": {"O": 6}, "spin_on_the_added_Lu_where_the_state_has_unpaired_electrons": {"mean": 0.0, "standard_deviation": 0.0, "sites": 6}, "bonds_of_the_added_Lu": {"O": {"mean_number": 6.8, "mean_length_angstrom": 2.27}}, "formation_energy_in_r2scan_ev": {"mean": 2.23, "standard_deviation": 0.19, "sites": 6}}, {"charge": "−1", "sites_where_it_is_the_lowest_of_the_charges_tried_somewhere_in_the_gap": 6, "sites_by_unpaired_electrons": {"0": 6}, "bonds_of_the_added_Lu": {"O": {"mean_number": 6.7, "mean_length_angstrom": 2.27}}, "formation_energy_in_r2scan_ev": {"mean": 2.64, "standard_deviation": 0.18, "sites": 6}}], "film": {"cells": 6, "atoms_in_a_cell": {"O": 72, "Zr": 36}, "atoms_of_all_its_cells_by_number_of_bonds_in_r2scan": {"O": {"2": 12, "3": 262, "4": 156, "5": 2}, "Zr": {"5": 6, "6": 79, "7": 109, "8": 21, "9": 1}}, "density_in_r2scan_rvv10_g_per_cm3": 5.51, "static_dielectric_constant_in_r2scan": 21.55, "electronic_dielectric_constant_in_r2scan": 4.72, "gap_in_hse06_ev": 5.21, "gap_in_r2scan_ev": 4.05, "cells_found_to_trap_one_hole_stably_with_nothing_added_in_hse06": "6 of 6", "level_of_that_hole_above_valence_edge_in_hse06_ev": {"mean": 0.97, "standard_deviation": 0.06, "sites": 6}, "cells_found_to_trap_one_electron_stably_with_nothing_added_in_hse06": "6 of 6", "level_of_that_electron_above_valence_edge_in_hse06_ev": {"mean": 4.61, "standard_deviation": 0.12, "sites": 6}}, "run_times": ["a batch of r²SCAN relaxations in our DFT code, 53 runs (108 atoms): 10 to 460 s each on 16 vCPUs (AMD EPYC).", "a batch of HSE06 relaxations in our DFT code, 30 runs (108 atoms): 42 to 1,177 s each on 16 vCPUs (AMD EPYC).", "a batch of HSE06 single points in our DFT code, 6 runs (108 atoms): 37 to 182 s each on 16 vCPUs (AMD EPYC)."]}